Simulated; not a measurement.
{"formula": "Ba5Ge3", "space_group": "P4/ncc", "property": "a calculation that gave no result", "of": {"calculation": "the Boltzmann equation for a metal", "settings": {"spin-orbit": false, "functional": "r2SCAN"}}, "method": {"name": "An attempt at harmonic phonons and their coupling to the electrons by linear response in r²SCAN, without spin–orbit coupling, and then at the Boltzmann equation", "program": "dft"}, "structure": {"origin_choice": 2, "cell": {"a": 8.597, "c": 16.545}, "sites": [["Ba", "4c", 0.25, 0.25, 0.2126], ["Ba", "16g", 0.0505, 0.5843, 0.1111], ["Ge", "4c", 0.25, 0.25, 0.0068], ["Ge", "8f", 0.1425, 0.8575, 0.25]], "relaxed_in": "r²SCAN", "starting_structure": "a measured one from the Crystallography Open Database"}, "ground_state": {"method": "r²SCAN", "program": "dft", "energy_above_hull_meV_per_atom": 14, "magnetic_order": "none"}, "notes_on_the_results": {"notes": ["No value is given. The calculation needed more memory than a run is given here."]}, "run_times": {"this_calculation": ["r²SCAN single point (32 atoms, 8 k-points): 23 s on 4 vCPUs (Intel Xeon).", "r²SCAN relaxation, 2 runs (32 atoms, 2 steps): 11 s (36 k-points) and 19 s (72 k-points) on 16 vCPUs (AMD EPYC).", "r²SCAN DFPT electron–phonon coupling with its ground state, Boltzmann resistivity and Eliashberg equations, out of memory (32 atoms, 54 k-points, 2-point q-mesh): 4.5 h on 60 vCPUs (Intel Xeon).", "Together these used 271 vCPU-hours."]}}